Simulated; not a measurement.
{"formula": "KTl2VCl6", "space_group": "R-3", "property": "relaxed structure and formation energy", "method": {"name": "r²SCAN+U+rVV10 (U = 1 eV on V)", "program": "our DFT code", "known_error": "On oxides and halides with a U in our tests, it missed measured formation enthalpies by 0.03 eV per atom and volumes by 2% on average. Its competing phases and elements may have used any of our builds. Put on one zero, their energies agreed within 0.13 meV per atom in nine of ten, but about one magnetic run in fifty ended in another state."}, "notes": ["A learned potential took the relaxation's first steps, and DFT finished it. No distortion of lower symmetry was looked for, except any that an order of spins or orbitals brings, so the crystal may be unstable against one.", "The values with spin–orbit coupling rest on a further run, with no atom moved and the spins started along c. All the others leave it out. In our tests on six compounds, our DFT code and VASP differed by 0.01 eV per atom on average in the coupling's effect on the formation energy.", "The hull is built from a list of measured and predicted phases of these elements, in the same method. Most of those were relaxed by a learned potential and then loosely by DFT, which in a few left the potential's cell as it was.", "The energies of the metals with a U, and of O₂, F₂ and Cl₂, each have a shift that is fitted to measured formation enthalpies.", "The formation energy is relative to bcc K, hcp Tl, V's fitted energy and Cl₂'s fitted energy.", "Our list of phases has no other structure of this formula, so none was compared.", "In our tests on five chlorides and bromides, the gap in r²SCAN with a U was up to 1.5 eV too narrow.", "r²SCAN+U+rVV10 can choose the wrong magnetic order, or give one to a crystal that really has none."], "caution": "Some of these results are doubtful; see the notes after them.", "structure": {"cell": {"a": 7.691, "c": 16.364}, "sites": [["K", "3a", 0, 0, 0], ["Tl", "6c", 0, 0, 0.2582], ["V", "3b", 0, 0, 0.5], ["Cl", "18f", 0.052, 0.2762, 0.584]], "relaxed_in": "r²SCAN+U+rVV10 (U = 1 eV on V)", "before_relaxation": {"source": "a calculated one from the Alexandria database", "space_group": "R-3", "cell": {"a": 7.786, "c": 17.279}, "sites": [["K", "3a", 0, 0, 0], ["Tl", "6c", 0, 0, 0.2697], ["V", "3b", 0, 0, 0.5], ["Cl", "18f", 0.0507, 0.2728, 0.5805]]}}, "values": {"formation_energy_eV_per_atom": -1.524, "energy_above_hull_meV_per_atom": 20, "band_gap_eV": 1.4, "gap_is_direct": false, "least_direct_gap_eV": 1.49, "density_g_per_cm3": 4.23, "volume_Å3_per_atom": 27.94, "magnetic_order": "ferromagnetic", "kind_of_order_is_decided_in_this_method": false, "net_moment_μB_per_formula_unit": 2.0, "formation_energy_with_spin_orbit_eV_per_atom": -1.487, "band_gap_with_spin_orbit_eV": 1.39, "dimensions_of_bonding": 3, "is_polar": false, "nearest_neighbours_Å": {"V–Cl": 2.39, "K–Cl": 3.01, "Tl–Cl": 3.21}, "neighbours": {"K": "6 Cl at 3.01 Å [KCl₆ octahedron, angles 79 to 101°]", "Tl": "6 Cl (3 at 3.21 and 3 at 3.24 Å)", "V": "6 Cl at 2.39 Å [VCl₆ octahedron]", "Cl": "1 V at 2.39 Å, 1 K at 3.01 Å and 2 Tl at 3.21 and 3.24 Å"}, "shortest_distances_of_other_pairs_Å": {"Tl–V": 3.96}, "lowest_mixture_of_other_formulas": [{"formula": "Tl3V2Cl9", "space_group": "P6_3/mmc", "share_of_atoms": 0.467, "formation_energy_eV_per_atom": -1.391, "structure_is_by_analogy": true}, {"formula": "K3VCl6", "space_group": "P2_1/c", "share_of_atoms": 0.333, "formation_energy_eV_per_atom": -1.991, "structure_is_by_analogy": true}, {"formula": "TlCl", "space_group": "Pm-3m", "share_of_atoms": 0.2, "formation_energy_eV_per_atom": -1.158, "structure_is_from": "the Materials Project"}], "energy_above_that_mixture_meV_per_atom": 20}, "notes_on_the_results": {"notes": ["Another state ties with parallel spins, which are shown by convention.", "Through its 6 Cl, Tl shares a face with 1 V, edges with 3 Tl, and corners with 3 V. Through its 6 Cl, V shares faces with 2 Tl, and corners with 6 Tl. That count leaves out K.", "The magnetic order is undecided, since the lowest states are too close to rank with confidence. The spins lie 7.0 Å or more apart and hardly couple, so they would be paramagnetic at all but the lowest temperatures.", "The gap depends on the order: in r²SCAN+U+rVV10 and on the same k-points, another state, with opposed spins and no net moment, has a gap that is 0.12 eV wider.", "Occupations of the d shells' natural orbitals, out of 1 for each spin, with U = 1 eV on V: V, majority 0.99 × 2, 0.28 × 2, 0.14 and minority 0.23 × 2, 0.09, 0.07 × 2.", "The electrons with a U may settle in several states, and this is the lowest that a search found in this cell.", "The band gap is indirect, from the zone-boundary point k = (0.5, 0, 0.5) to Γ. Both edges of the gap belong to the majority spin. The least direct gap within one spin lies at the zone-boundary point k = (0.5, 0, 0.5). Here k is in the reciprocal axes of the conventional cell."]}, "run_times": {"relaxation_and_ground_state": ["The learned potential PET-OMat, first guess at the structure, which DFT may not use (10 atoms): 10 s on 4 vCPUs (AMD EPYC).", "Our DFT code, r²SCAN+U+rVV10 single point, 7 runs: from 8 s (10 atoms, 3×3×3 k-mesh, light settings) to 22 s (20 atoms, 16 k-points, spin-polarised, light settings) on 4 vCPUs (Intel Xeon), summing to 1.7 min.", "Our DFT code, r²SCAN+U+rVV10 single point, 2 runs (20 atoms, 16 k-points, spin-polarised, light settings): 11 to 16 s each on 16 vCPUs (Intel Xeon).", "Our DFT code, r²SCAN+U+rVV10 search for the lowest filling of the orbitals, 2 runs (10 atoms, 2×2×2 k-mesh, spin-polarised, light settings): 22 s to 2.1 min each on 4 vCPUs (Intel Xeon).", "Our DFT code, r²SCAN+U+rVV10 relaxation, 4 runs (spin-polarised): from 14 s (10 atoms, 50 k-points, 7 steps) to 53 s (20 atoms, 108 k-points, 2 steps) on 16 vCPUs (Intel Xeon), summing to 1.9 min.", "Our DFT code, r²SCAN+U+rVV10 single point with band energies, 2 runs (10 atoms, 6×6×6 k-mesh, spin-polarised): 13 s (bands at 10 k-points) and 18 s (bands at 40 k-points) on 16 vCPUs (Intel Xeon).", "Our DFT code, r²SCAN+U+rVV10 single point with band energies (10 atoms, 3×3×3 k-mesh, bands at 13 k-points, spin-polarised): 17 s on 4 vCPUs (Intel Xeon).", "Our DFT code, r²SCAN+U+rVV10+SOC single point with band energies (10 atoms, 3×3×3 k-mesh, bands at 13 k-points): 13 s on 16 vCPUs (Intel Xeon).", "Together these used 67 vCPU-minutes."]}}